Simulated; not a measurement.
{"formula": "Ag6SiO4(SO4)", "space_group": "I4_1/amd", "property": "refractive index and optical absorption", "method": {"name": "r²SCAN by independent particles, moved to HSE06's gap, without excitons, local fields, phonons or spin–orbit coupling", "program": "dft"}, "notes": ["Optical spectrum by independent particles, in the DFT code with r²SCAN, without excitons, local fields, phonons or spin–orbit coupling. Every transition is moved up by 0.81 eV, which makes the least direct gap 0.91 eV, as in HSE06. That is also its band gap.", "The remaining notes are on the crystal's structure and ground state.", "r²SCAN puts Cu's and Ag's filled d levels too high, so such a compound's gap is typically 0.8 to 1.5 eV too narrow, and can close."], "caution": "Some of these results are doubtful; see the notes after them.", "structure": {"origin_choice": 2, "cell": {"a": 6.932, "c": 18.061}, "sites": [["Ag", "8e", 0, 0.25, 0.1094], ["Ag", "16f", 0.2068, 0, 0], ["Si", "4a", 0, 0.75, 0.125], ["S", "4b", 0, 0.25, 0.375], ["O", "16h", 0, 0.0543, 0.8237], ["O", "16h", 0, 0.0749, 0.4224]], "relaxed_in": "r²SCAN", "starting_structure": "a measured one from the Crystallography Open Database"}, "values": {"refractive_index_at_589_nm": null, "onset_of_direct_absorption_at_1_per_μm_eV": null}, "ground_state": {"method": "r²SCAN", "program": "dft", "energy_above_hull_meV_per_atom": 0, "magnetic_order": "none"}, "notes_on_the_results": {"notes": ["The unshifted direct gap is under 0.15 eV. The dipoles grow as one over that gap, and a shift doesn't shrink them, so the absorption near the edge can be far too high. So none of the figures in these notes is given as a value.", "The transition across r²SCAN's least direct gap, at Γ, is forbidden or nearly so: its Kane energy 2|p|²/m is under 0.01 eV. No transition at that point up to 3.0 eV higher has a mean Kane energy of 1 eV.", "Averaged over polarisations, absorption reaches 1 per μm (10⁴ cm⁻¹) at 1.99 eV, which is 1.08 eV above the band gap of 0.91 eV, and 10 per μm at 3.20 eV. At 589 nm (2.10 eV) it is 2.2 per μm. Direct absorption that is under 1 per μm, but can still matter in a thick piece, begins at the least direct gap of 0.91 eV.", "Some polarisation reaches 1 per μm at 1.95 eV, and at 2.79 eV all of them do, a spread of 0.84 eV. By axis, it is first reached at 1.95 eV across c and 2.79 eV along c.", "Up to 8 eV, the mean ε₂ has peaks of 1.2 at 2.4 eV, 2.6 at 3.7 eV, 3.1 at 5.2 eV and 2.9 at 6.2 eV.", "With the ions held, the mean permittivity is 4.62 in the static limit, for a long-wave index of 2.15 and a birefringence of 0.051. At 589 nm the mean refractive index is 2.40 (2.47 across c and 2.23 along c), with a birefringence of 0.240. That photon's energy lies above the direct gap, so the index there is the real part of a complex one, and can change fast with the wavelength. The mean index doesn't rise from 656 nm to 486, where it is 2.33 and 2.22, so it has no Abbe number.", "Sunlight (AM1.5G) offers 52.1 mA/cm² above the band gap of 0.91 eV, of which a film 500 nm thick on a mirror, with no reflection at its front, absorbs 16.8. With only the radiative loss of a perfect absorber with that gap, the film's efficiency would be 9.1%.", "The shift exceeds the gap that it corrects, so the strength of the absorption near the edge is uncertain. Local fields, which are strong in a molecule or a molecular ion, would lower the index most along its bonds, and can halve the birefringence."], "on_the_method": {"known_error": "Our tests don't cover a spectrum that fails its checks."}}, "run_times": {"this_property": ["HSE06 single point, 2 runs (32 atoms, 32 k-points): 2.0 to 3.5 min each on 16 vCPUs (Intel Xeon).", "HSE06 single point with band energies (32 atoms, 32 k-points, bands at 3 k-points): 4.1 min on 16 vCPUs (AMD EPYC).", "r²SCAN single point with independent-particle optics, 2 runs (32 atoms, 147 k-points): 18 s (1 k-point for the optics, 37 empty bands) and 11 min (94 empty bands) on 16 vCPUs.", "Together these used 5.5 vCPU-hours."]}}